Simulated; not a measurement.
{"formula": "ZrAl8C7", "space_group": "R-3m", "property": "dilute substitutional solute", "of": {"solute": "Si"}, "method": {"name": "r²SCAN supercell, relaxed in a fixed cell and corrected for its strain", "program": "dft", "known_error": "In pure non-magnetic metals, plain r²SCAN missed 22 measured heats of solution by 0.13 eV on average and up to 0.5, 32 changes of volume by 0.6 Å³ and up to 3.8, with transition metals' the worst, and 18 bindings with a vacancy by 0.07 eV and up to 0.2, and all three heats at saturation were 0.3 to 0.7 eV too high; no compound was checked."}, "notes": ["An element's sites are numbered in the order in which the structure lists them."], "caution": "Some of these results are doubtful; see the notes after them.", "structure": {"cell": {"a": 3.343, "c": 57.826}, "sites": [["Zr", "3a", 0, 0, 0], ["Al", "6c", 0, 0, 0.1839], ["Al", "6c", 0, 0, 0.2544], ["Al", "6c", 0, 0, 0.3733], ["Al", "6c", 0, 0, 0.4438], ["C", "3b", 0, 0, 0.5], ["C", "6c", 0, 0, 0.217], ["C", "6c", 0, 0, 0.3095], ["C", "6c", 0, 0, 0.4066]], "relaxed_in": "r²SCAN", "starting_structure": "a calculated one from the Materials Cloud three-dimensional crystals database, as copied in the data set Massive Atomic Diversity"}, "values": {"replaces": "Al", "site": ["Al", "6c", 0, 0, 0.2544], "heat_of_solution_from_its_element_eV": -1.14, "chemical_potential_of_the_replaced_atom_for_that_heat_from_its_element_eV": -0.39, "heat_of_solution_at_saturation_eV": -0.54, "change_of_volume_Å3_per_solute_atom": -5.3}, "ground_state": {"method": "r²SCAN", "program": "dft", "energy_above_hull_meV_per_atom": 11, "magnetic_order": "none"}, "notes_on_the_results": {"notes": ["One atom of Si took the place of one of Al or C or Zr in a supercell of 112 atoms that repeats every 8.8 Å, and the atoms were relaxed in the fixed cell. Each of nine unlike sites was calculated.", "Its heat of solution on Al2 is −1.14 eV, counted from Si (space group Fd-3m), so dissolving it gives off heat. That is for the growth of the host that favours the solute most, with a chemical potential, counted from the element at 0 K, of −0.39 eV for Al, in equilibrium with elemental C and solid Al₄C₃ from the Materials Project. The heat would be −1.12 eV on Al4, −0.07 eV on Al3, 0.42 eV on Al1, 1.84 eV on C1, 2.11 eV on C3, 2.84 eV on Zr, 4.18 eV on C2 and 4.36 eV on C4, in the growth that favours each. At saturation the heat on Al2 is −0.54 eV, with chemical potentials, counted from the elements at 0 K, of −0.60 eV for Si and −0.39 eV for Al, in equilibrium with elemental C, solid Al₄C₃ from the Materials Project and solid SiC from the Materials Project. With little or no cost even then, it may dissolve far beyond the dilute limit, or form a compound that isn't listed.", "With the Si on Al2, relaxing moves the nearest atoms: 4 C by 0.10 Å inwards on average. The Si ends 0.09 Å off the site, and as nearest neighbours has 4 C at 1.86 to 2.02 Å. By the cell's stress and the host's bulk modulus, each atom of Si would shrink the crystal by 5.3 Å³, or 45% of a mean atom's volume. This state has no moments, and no run started with one on the solute.", "On Al4 the Si would change the volume by −5.2 Å³, has next to no moment, and has 4 C at 1.87 to 2.00 Å. On Al3 it would change the volume by −4.0 Å³, has next to no moment, and has 4 C at 1.83 to 2.01 Å. On Al1 it would change the volume by −2.7 Å³, has next to no moment, and has 4 C at 1.80 to 2.04 Å. On C1 it would change the volume by +15.4 Å³, has next to no moment, and has 6 Al at 2.39 Å. On Zr it would change the volume by −2.3 Å³, ends 0.60 Å off the site, has next to no moment, and has 3 C at 1.93 Å.", "No site between the atoms was calculated. Each cell was relaxed again after the Si had been pushed 0.3 Å off its place, so that no symmetry could hold it. That lowered the cell's energy by 0.24 eV for the lone Si on Zr, and the results above are for that form. A lower form may still have been missed. Zero-point motion and the entropy of vibrations are left out.", "Only the neutral solute was calculated. The host's bands only touch or overlap slightly, so the real crystal may have a gap, and a charged solute may then cost less.", "The remaining notes are on the crystal's structure and ground state.", "The ground state's bands, in r²SCAN, touch or overlap only slightly, and that functional can close a real gap."]}, "run_times": {"this_property": ["Choice of a supercell, 2 runs: 2 to 3 s each on 16 vCPUs (AMD EPYC).", "r²SCAN single point (16 atoms, 980 k-points): 46 s on 16 vCPUs (AMD EPYC).", "r²SCAN single point, 22 runs: from 35 s (16 atoms, 980 k-points) to 9.7 min (112 atoms, 140 k-points, spin-polarised) on 16 vCPUs (AMD EPYC), summing to 69 min.", "r²SCAN relaxation in a fixed cell, 29 runs (112 atoms, 18 k-points): from 35 s (4 steps) to 2.4 min (spin-polarised, 6 steps) on 16 vCPUs (AMD EPYC), summing to 32 min.", "Together these used 27 vCPU-hours.", "Its runs, timed or not, include those on the perfect crystal, but not any shared ones behind its elements' energies and its competing phases."]}}